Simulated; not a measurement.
{"formula": "Zr3Se", "space_group": "P4_2/n", "property": "Bader charges", "method": {"name": "r²SCAN, with Bader's analysis of the density", "program": "our DFT code", "known_error": "In our tests on over 100 crystals, our DFT code's and VASP's mean charges of an element differed by 0.01 e in the median, and by about 0.3 e at most, in perchlorates, where our DFT code's match a calculation with all the electrons."}, "notes": ["Sites are numbered by element in the order of the structure's list, and are given only where an element's atoms differ by 0.05 e or more.", "A Bader charge is not an oxidation state: in a salt it's usually smaller, and in an alloy it also counts how the atoms share the space.", "Our own script averages the atoms' charges, and gives any maximum of the density on a bond between two like atoms of a non-metal or metalloid to those atoms.", "Electrons between the atoms, as in an electride, count as an atom's unless the density has a maximum there."], "values": {"mean_charges_e": {"Zr": 0.56, "Se": -1.69}, "charges_of_unlike_sites_e": {"Zr1": 0.4, "Zr2": 0.71, "Zr3": 0.58}, "mean_basin_volumes_Å3": {"Zr": 19.7, "Se": 23.3}}, "structure": {"origin_choice": 2, "cell": {"a": 10.951, "c": 5.499}, "sites": [["Zr", "8g", 0.0356, 0.5673, 0.2335], ["Zr", "8g", 0.1093, 0.2256, 0.035], ["Zr", "8g", 0.147, 0.6643, 0.7039], ["Se", "8g", 0.0437, 0.2129, 0.5399]], "relaxed_in": "r²SCAN", "starting_structure": "a calculated one from the Alexandria database"}, "ground_state": {"method": "r²SCAN", "program": "our DFT code", "energy_above_hull_meV_per_atom": 5, "magnetic_order": "none"}, "run_times": {"this_property": ["Our DFT code, r²SCAN single point with Bader charges (32 atoms, 160 k-points): 55 s on 16 vCPUs (AMD EPYC)."]}}